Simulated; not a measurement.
{"formula": "BeSiN2", "space_group": "Pna2_1", "property": "the elastic constants, and the bulk, shear and Young's moduli", "method": {"name": "small strains, starting from the crystal as relaxed in rev-vdW-DF2", "program": "VASP 6.6.1", "run_in": "rev-vdW-DF2", "as_run": ["VASP strained the relaxed crystal, in rev-vdW-DF2."], "in_general": "The cell is strained slightly along each independent direction, its atoms are relaxed, and the elastic constants are read from the stresses, in the ground state's own method and magnetic order. The moduli are Hill's means for a dense polycrystal at 0 K. They say how a perfect crystal gives at first, and nothing of when it yields or breaks. Our DFT code, VASP or ABINIT gives the forces and stresses, and our own scripts fit the constants to them. Outside our DFT code they also relax the atoms, and they correct VASP's stress for its cutoff."}, "notes": ["VASP strained the relaxed crystal, in rev-vdW-DF2."], "values": {"bulk_modulus_in_GPa": 224, "shear_modulus_in_GPa": 176, "Young's_modulus_in_GPa": 419}, "structure": {"cell": {"a": 4.988, "b": 5.759, "c": 4.692}, "sites": [["Be", "4a", 0.0831, 0.1253, 0], ["Si", "4a", 0.0856, 0.6251, -0.0005], ["N", "4a", 0.0837, 0.1271, 0.3781], ["N", "4a", 0.0798, 0.623, 0.3747]], "relaxed_in": "rev-vdW-DF2", "starting_structure": "a measured one from the Crystallography Open Database"}, "notes_on_the_results": {"notes": ["Elastic constants in GPa (atoms relaxed under strains of about 1%, x along a and y in the plane of a and b): C₁₁ = 498, C₁₂ = 120, C₁₃ = 76.0, C₂₂ = 464, C₂₃ = 74.4, C₃₃ = 516, C₄₄ = 156, C₅₅ = 148, C₆₆ = 183.", "A polycrystal, by Hill's mean: bulk modulus 224 GPa, shear modulus 176 GPa, Young's modulus 419 GPa, Poisson's ratio 0.19."]}, "run_times": {"this_calculation": ["The learned potential PET-OMat, finite-difference Hessian to precondition DFT's relaxation, 6 runs (16 atoms): 12 to 15 s each on 4 vCPUs (AMD EPYC), summing to 80 s.", "VASP, rev-vdW-DF2 relaxation in a fixed cell for the elastic constants, 6 runs (16 atoms, 150 k-points, 3 steps): 83 s to 1.8 min each on 32 vCPUs, summing to 9.3 min.", "Together these used 5.0 vCPU-hours."]}}